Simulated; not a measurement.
{"molecule": "Hf(NEt2)3", "what": "The cross section and rate for the ionisation of tris(diethylamido)hafnium by electrons, with its polarisability, in the gas", "formula": "C12H30HfN3", "ligands": {"NEt2": "diethylamido"}, "about": "Each species is calculated as one molecule in vacuum, in its lowest form found. Molecules are chosen to fill series, and some have never been made.", "series": ["The ions of M(NEt2)3, in the gas", "The ions of HfX3, in the gas", "The ions of HfCl₃₋ₙ(NEt2)ₙ, in the gas", "The ions of Hf(NEt2)ₙ, in the gas"], "method": {"structure": "The lowest form found of the neutral, a doublet, from starts that the learned potential OrbMol-v2 proposed. It was relaxed in ωB97X-D3(BJ), in PySCF.", "cross_section": "The binary-encounter-Bethe (BEB) model of Kim and Rudd (Phys. Rev. A 50, 3954), a formula with no fitted constant, on the binding and kinetic energies of Hartree–Fock orbitals from PySCF 2.15.1. Those are in def2-TZVP. The level with the largest share (99%) of the orbital that ωB97X-D3(BJ)'s ion lacks is moved to ωB97M-V's vertical ionisation energy, as is any that lies above that, and the others keep Hartree–Fock's energies, which are often too deep. The rates depend strongly on those levels, so they're rougher than the peak. It's the total over all the ions that a collision gives, but leaves out excitation followed by autoionisation. Orbitals of like energies are listed together. Atoms beyond Ne have that basis uncontracted, and SBKJC core potentials, after Huo and Kim (Chem. Phys. Lett. 319, 576). Ionisation from those cores is left out.", "on_G₀W₀'s_levels": "The same sum, on ωB97X-D3(BJ)'s orbitals in that basis, with their binding energies from PySCF's G₀W₀ (density-fitted, by analytic continuation), and with no level moved. Each estimates a band of the photoelectron spectrum, without spin–orbit coupling, though beyond about 20 eV a real band often breaks up into satellites. Levels that DFT puts deeper than 40 eV only keep DFT's energies, and are marked so. A level's make-up is Löwdin's, in the free atoms' orbitals. Each spin has levels of its own, which only roughly stand for the ion's multiplets.", "dipole_and_polarisability": "ωB97M-V without its VV10 term, in PySCF, with all electrons in x2c-TZVPPall and diffuse functions. The polarisability is the electronic part alone, from the dipole in small static fields."}, "checks_against_measurements": ["On 1 measured peak cross section of a transition metal's compound, BEB on Hartree–Fock's levels is off by 0.30 Å² (2.0%), but that is too few to judge. BEB on G₀W₀'s levels is off by 9.7%.", "The rates, and the cross sections away from the peak, aren't checked.", "On 23 measured first photoelectron bands of transition metals' compounds (mostly closed shells), G₀W₀ is off by a mean of 0.25 eV (2.6%) and at most 0.7 eV, which passes the limit of 5% that was set beforehand. Their deeper levels aren't checked.", "On 16 measured polarisabilities (of hydrides, halides, three metallocenes and OsO4), ωB97M-V is off by a mean of 0.31 Å³ (3.6%), which passes the limit of 6% that was set beforehand, as do its trends. It had no case like this one, so this counts as unchecked."], "vertical_ionisation_energy_eV": {"ωB97M-V": 5.16, "PBE0-D3(BJ)": 5.17, "r²SCAN-D4": 5.19, "B2GP-PLYP-D3(BJ)": 5.08}, "Hartree–Fock_orbitals_[binding_eV,kinetic_eV,electrons]": [[6.2, 20.1, 1, "moved to the ionisation energy"], [9.0, 40.7, 3], [9.3, 40.6, 3], [11.7, 41.0, 3], [11.9, 40.2, 3], [12.9, 33.9, 6], [13.4, 32.0, 6], [13.8, 29.4, 6], [14.3, 30.8, 6], [14.5, 30.0, 4], [15.3, 30.8, 6], [15.5, 29.2, 4], [16.4, 27.6, 2], [16.9, 28.2, 6], [17.3, 26.3, 6], [17.7, 25.9, 2], [20.9, 37.2, 4], [21.2, 36.0, 2], [23.1, 35.3, 6], [25.9, 39.1, 6], [27.8, 36.1, 6], [31.9, 45.4, 6], [43.6, 43.1, 3], [44.2, 42.7, 3], [80.4, 33.1, 2], [305.6, 435.9, 24], [422.1, 601.9, 6]], "BEB_cross_section_Å²": {"8 eV": 1.18, "10 eV": 2.14, "12 eV": 3.49, "15 eV": 6.93, "20 eV": 15.9, "30 eV": 29.4, "50 eV": 40.8, "70 eV": 43.3, "100 eV": 42.1, "200 eV": 33.4, "500 eV": 19.6, "1000 eV": 11.9}, "its_peak": {"eV": 74, "Å²": 43.3}, "BEB_rate_coefficient_for_Maxwellian_electrons_m³_per_s": {"kT = 2 eV": {"value": 3.2e-15, "with_the_methods'_highest_and_lowest_ionisation_energies": [3.2e-15, 3.4e-15]}, "kT = 3 eV": {"value": 1.4e-14, "with_the_methods'_highest_and_lowest_ionisation_energies": [1.4e-14, 1.5e-14]}, "kT = 5 eV": {"value": 6.7e-14, "with_the_methods'_highest_and_lowest_ionisation_energies": [6.6e-14, 6.8e-14]}, "kT = 10 eV": {"value": 3.1e-13, "with_the_methods'_highest_and_lowest_ionisation_energies": [3.1e-13, 3.1e-13]}}, "on_G₀W₀'s_levels": {"G₀W₀_levels_[binding_eV,kinetic_eV,electrons,make-up]": [[5.3, 21.6, 1, "49% Hf 5d, 33% Hf 6s"], [7.9, 41.5, 2, "68% N 2p"], [8.1, 41.5, 4, "63% N 2p"], [10.5, 42.3, 3, "37% N 2p, 27% C 2p"], [10.7, 41.7, 3, "38% N 2p, 28% C 2p"], [12.0, 34.1, 6, "52% C 2p, 37% H 1s"], [12.4, 32.8, 6, "57% C 2p, 33% H 1s"], [12.9, 30.0, 6, "54% C 2p, 39% H 1s"], [13.3, 31.6, 8, "60% C 2p, 29% H 1s"], [13.6, 29.8, 2, "58% C 2p, 33% H 1s"], [14.1, 31.4, 6, "62% C 2p, 22% H 1s"], [14.3, 30.2, 4, "60% C 2p, 25% H 1s"], [15.1, 28.0, 2, "62% C 2p, 26% H 1s"], [15.6, 28.4, 8, "59% C 2p, 22% H 1s"], [15.9, 26.6, 4, "58% C 2p, 23% H 1s"], [16.1, 26.1, 2, "55% C 2p, 23% H 1s"], [18.4, 38.2, 2, "32% H 1s, 32% C 2p"], [18.7, 37.1, 4, "31% C 2p, 30% H 1s"], [20.5, 36.3, 6, "36% C 2s, 32% H 1s"], [22.6, 40.1, 6, "42% C 2s, 27% H 1s"], [24.1, 37.1, 6, "57% C 2s, 25% H 1s"], [26.9, 45.8, 6, "36% N 2s, 33% C 2s"], [38.9, 42.9, 5, "97% Hf 5p"], [39.2, 42.6, 1, "95% Hf 5p"], [71.9, 33.5, 2, "97% Hf 5s", "DFT's"], [279.7, 435.5, 24, "99% C 1s", "DFT's"], [391.1, 601.4, 6, "100% N 1s", "DFT's"]], "BEB_cross_section_Å²": {"8 eV": 1.03, "10 eV": 2.7, "12 eV": 4.62, "15 eV": 9.83, "20 eV": 20.8, "30 eV": 36.2, "50 eV": 48.1, "70 eV": 50.2, "100 eV": 48.4, "200 eV": 37.9, "500 eV": 22.0, "1000 eV": 13.3}, "its_peak": {"eV": 70, "Å²": 50.2}, "BEB_rate_coefficient_for_Maxwellian_electrons_m³_per_s": {"kT = 2 eV": 3.7e-15, "kT = 3 eV": 1.8e-14, "kT = 5 eV": 8.6e-14, "kT = 10 eV": 3.8e-13}, "agreement": "Its first level, at 5.32 eV, is 3% above ωB97M-V's vertical ionisation energy without its spin–orbit shift. Its peak is 16% above that on Hartree–Fock's levels, and its rate at kT = 3 eV is 26% above theirs."}, "in_ωB97M-V": {"dipole_moment_D": 0.77, "mean_polarisability_Å³": 34.7}, "atoms_in_ωB97X-D3(BJ)_Å": "Hf 0.000 0.000 0.000; C -2.966 1.087 -2.516; C -2.858 0.305 -1.205; N -1.860 0.824 -0.280; C -2.247 2.068 0.363; C -1.200 2.516 1.379; H -3.255 2.135 -2.344; H -3.723 0.638 -3.179; H -1.999 1.084 -3.043; H -3.850 0.274 -0.710; H -2.604 -0.741 -1.446; H -2.392 2.879 -0.378; H -3.222 1.942 0.874; H -1.509 3.440 1.891; H -0.227 2.722 0.900; H -1.044 1.741 2.150; C 0.744 2.783 -2.066; C 1.911 2.366 -1.178; N 1.618 1.149 -0.453; C 2.775 0.465 0.110; C 3.496 1.226 1.222; H 0.975 3.711 -2.612; H 0.517 1.994 -2.801; H -0.168 2.956 -1.475; H 2.161 3.198 -0.489; H 2.811 2.215 -1.808; H 2.435 -0.512 0.528; H 3.496 0.203 -0.692; H 2.798 1.455 2.043; H 3.911 2.175 0.851; H 4.330 0.632 1.629; C 0.490 -2.444 -3.338; C 1.109 -2.227 -1.956; N 0.161 -1.784 -0.949; C -0.894 -2.721 -0.582; C -0.402 -4.015 0.065; H -0.017 -1.526 -3.679; H -0.252 -3.258 -3.331; H 1.264 -2.709 -4.076; H 1.624 -3.154 -1.636; H 1.894 -1.457 -2.035; H -1.563 -2.208 0.141; H -1.537 -2.964 -1.451; H -1.253 -4.638 0.386; H 0.200 -4.614 -0.635; H 0.219 -3.790 0.946", "run_times": ["ωB97X-D3(BJ) relaxations of a neutral species, with its vibrations, and its single points in four functionals and with spin–orbit coupling, and its ions at that structure, its Hartree–Fock orbitals and its dipole in small fields, in PySCF (46 atoms): 5,933 s on 32 vCPUs (Intel Xeon).", "ωB97X-D3(BJ) single points of a neutral and its cation, with the neutral's Hartree–Fock orbitals and G0W0 levels, in PySCF (46 atoms): 3,608 s on 32 vCPUs (AMD EPYC)."]}